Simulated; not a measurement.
{"formula": "Y3IrO6", "space_group": "R-3", "property": "surface energy and band edges", "of": {"face": "(1 0 -1 1)", "termination": "half a plane of Ir, with O at 0.40 Å and O at 0.48 Å beneath it as cut"}, "method": {"name": "r²SCAN on a slab, with HSE06 for the band edges that are marked so", "program": "dft", "known_error": "In our tests on ten faces, ionisation energies were on average 0.4 eV off in HSE06 and 0.8 in r²SCAN, and up to 1.1 and 1.7 too low (MgO), and seven faces' affinities 0.3 and 0.4 eV off on average, and up to 0.9 and 1.2; the surface energy is untested."}, "notes": ["The band edges given are the crystal's own.", "The surface stress is rough: in our test on one face of a metal, it went from 0.8 to 1.9 N/m with the mesh and the thickness.", "The cut leaves half of one plane on each side, and a face that ends in a whole plane can have very different values.", "The cut breaks 14.3 Y–O (2.21 to 2.33 Å) and 7.1 Ir–O (2.11 Å) bonds per nm², for the two new faces together.", "The slab is bare and stoichiometric. A learned potential (PET-OMat) chose its cut and starting positions, from which r²SCAN relaxed it, with its middle held. A reconstruction may have been missed.", "The remaining notes are on the crystal's structure and ground state.", "In our tests on compounds of Rh, Ir, Pd, Pt or Au with oxygen or a halogen, the gap in r²SCAN was typically 30 to 50% narrower than HSE06's, which may itself be too wide.", "With spin–orbit coupling a gap in r²SCAN is usually too narrow, so it needn't be nearer the real one than the gap without."], "caution": "Some of these results are doubtful; see the notes after them.", "values": {"surface_energy_J_per_m2": 1.67, "ionisation_energy_eV": 5.01, "electron_affinity_eV": 2.56, "ionisation_energy_hse06_eV": 5.53, "electron_affinity_hse06_eV": 1.68, "work_function_eV": 5.08, "gap_at_face_eV": 0.0, "tensile_surface_stress_averaged_over_directions_N_per_m": -0.6, "outer_atoms_move_out_from_slab_middle_A": {"Ir": -0.96}}, "structure": {"cell": {"a": 9.669, "c": 9.996}, "sites": [["Y", "18f", 0.0464, 0.267, 0.1865], ["Ir", "3a", 0, 0, 0], ["Ir", "3b", 0, 0, 0.5], ["O", "18f", 0.0305, 0.197, 0.8939], ["O", "18f", 0.0366, 0.2094, 0.4017]], "relaxed_in": "r²SCAN", "starting_structure": "a calculated one from the Alexandria database", "slab": {"atoms": 120, "thickness_A": 19.3, "surface_cell": {"a": 6.5, "b": 13.0, "gamma": 83.9}}}, "ground_state": {"method": "r²SCAN", "program": "dft", "energy_above_hull_meV_per_atom": 78, "magnetic_order": "none"}, "notes_on_the_results": {"notes": ["Relaxing forms new Ir–O bonds of 2.14 Å in place of severed ones.", "It moves Ir atoms by up to 1.4 Å, so the values are of a face that has rearranged, and may no longer end as it was cut.", "The face has states of its own at the Fermi level. Moments or a larger reconstruction could open a gap and lower the energy.", "HSE06 was run on a mesh that is coarse for a slab with no gap, so its band edges are less sure.", "The surface stress isn't converged with thickness: a thinner slab gives -0.1 N/m.", "The values leave out spin–orbit coupling, which takes the crystal's gap from 2.46 to 2.25 eV, and can move both band edges.", "Another cut of this face, which the learned potential puts about as low or lower, wasn't calculated to the end or failed a check."]}, "run_times": {"this_property": ["The learned potential PET-OMat, first guess at the structure, which DFT may not use (20 atoms): 10 s on 4 vCPUs (AMD EPYC).", "The learned potential PET-OMat, screening and relaxations of candidate slabs, 5 runs: from 8 s (at most 128 atoms) to 7.6 min (at most 128 atoms, 13 faces) on 16 vCPUs, summing to 15 min.", "r²SCAN single point, 7 runs: from 6 s (20 atoms, 4×4×4 k-mesh) to 4.5 min (120 atoms, 9 k-points, cell with vacuum) on 4 vCPUs, summing to 17 min.", "r²SCAN single point, 13 runs: from 6 s (40 atoms, 32 k-points) to 17 min (200 atoms, 24 k-points, cell with vacuum) on 16 vCPUs, summing to 64 min.", "r²SCAN single point, 3 runs: from 4 s (20 atoms, 720 k-points) to 9 s (60 atoms, 81 k-points, cell with vacuum) on one H100 GPU, summing to 20 s.", "r²SCAN relaxation in a fixed cell, 9 runs (cell with vacuum): from 39 s (80 atoms, 6 k-points, 9 steps) to 11 min (180 atoms, 12 k-points, 7 steps) on 16 vCPUs, summing to 41 min.", "r²SCAN single point with band energies, 3 runs (cell with vacuum): from 6.2 min (200 atoms, 24 k-points, bands at 14 k-points) to 9.9 min (120 atoms, 45 k-points, bands at 17 k-points) on 16 vCPUs, summing to 24 min.", "r²SCAN single point with band energies (20 atoms, 54 k-points, bands at 1 k-point): 11 s on 4 vCPUs (Intel Xeon Platinum 8488C).", "HSE06 single point with band energies (20 atoms, 54 k-points, bands at 1 k-point): 17 s on 16 vCPUs (AMD EPYC).", "HSE06 single point, 2 runs (cell with vacuum): 8.2 min (80 atoms, 8 k-points) and 18 min (120 atoms, 4 k-points) on 16 vCPUs.", "Together these used 47 vCPU-hours and 20 s of an H100.", "These runs were for 6 cuts of its faces together."]}}